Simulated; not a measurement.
{"formula": "Sc3Ni3Al", "space_group": "Cmcm", "property": "optical response and colour of a metal", "method": {"name": "r²SCAN", "program": "dft", "known_error": "In our tests on 21 metals, its reflectance near 633 nm missed the measured one by 4 percentage points in the median, but by 19 to 28 in copper, TiN and AuAl₂, and in an earlier test by 38 in VN."}, "notes": ["The spectrum is that of independent particles, without local fields or spin–orbit coupling. The free electrons' damping isn't calculated, but taken as 0.1 eV. The transitions between bands are smeared by 0.1 eV, and their lifetimes, which would smooth peaks and dips, are left out.", "A reflectance is a flat surface's at normal incidence, and the colour is that of its mirror reflection in daylight. They and ε are means over polarisations. The film is free-standing and has that mean ε, and the sunlight is AM1.5G. The sphere is far smaller than the wavelength, and a value for a range is a mean over photon energy.", "The lowest plasmon is taken as the first energy at which ε₁ rises through zero with an ε₂ under 2, or under 5 if that zero is sharp. The strongest peak of energy loss can lie far higher. Over 8 eV ε₁ often grazes zero, so the plasmon can be many eV wide, and another zero could have counted. Its energy hasn't been tested against measurement."], "values": {"unscreened_plasma_energy_of_free_electrons_eV": 3.31, "least_unscreened_plasma_energy_over_polarisations_eV": 2.14, "polarisation_of_plasmon_and_onset": "along a", "lowest_plasmon_eV": 14.03, "interband_onset_eV": null, "reflectance_percent": {"450 nm": 49, "550 nm": 49, "633 nm": 52, "650 nm": 53}, "permittivity_at_633_nm": {"ε1": -1.4, "ε2": 17}, "interband_ε2": {"0.5 eV": 90, "0.75 eV": 58, "1 eV": 38, "1.25 eV": 28, "1.5 eV": 22, "2 eV": 17, "3 eV": 12, "5 eV": 6.4}, "plasmonic_quality_−ε1/ε2_at_633_nm": 0.08, "colour_CIELAB": {"L*": 76, "a*": 1, "b*": 0, "C*": 1}, "sunlight_absorbed_by_an_opaque_piece_percent": 40, "daylight_through_a_10_nm_film_percent": 27, "width_of_hyperbolic_range_eV": 0.0, "absorption_of_a_small_sphere_in_water_um2_per_um3": {"400 to 700 nm": 18, "700 to 1350 nm": 5.9}, "mean_interband_ε2_from_800_to_2500_nm": 44}, "structure": {"cell": {"a": 4.084, "b": 9.132, "c": 12.136}, "sites": [["Sc", "4c", 0, 0.0182, 0.25], ["Sc", "8f", 0, 0.299, 0.1064], ["Ni", "4c", 0, 0.7327, 0.25], ["Ni", "8f", 0, 0.4124, 0.5906], ["Al", "4a", 0, 0, 0]], "relaxed_in": "r²SCAN", "starting_structure": "a calculated one from the Alexandria database"}, "ground_state": {"method": "r²SCAN", "program": "dft", "energy_above_hull_meV_per_atom": 29, "magnetic_order": "none"}, "notes_on_the_results": {"notes": ["The free electrons' plasma energy is 3.31 eV (4.8 along a, 2.1 along b and 2.2 along c). The plasmon is given for light polarised along a, where the crystal conducts best. That polarisation's ε₁ first rises through zero at 2.10 eV, but with an ε₂ of 8.8 that is too damped to count as a plasmon. The lowest zero that is sharp, or has little loss, is the plasmon at 14.03 eV.", "For light polarised along a, the ε₂ of the transitions between bands is already over 1 at 0.3 eV, the lowest energy that is looked at, so no onset is given. A clear window, in which it stays under 1 just above the plasmon, is looked for only where the plasmon lies under 5 eV.", "At 633 nm, by axis, ε is −1.8 + 9.2i along a, 0.12 + 21i along b and −2.5 + 20i along c. Depending on the polarisation, it reflects 45% along a, 55% along b and 56% along c, a contrast of 11 points.", "The absorption of a small sphere of it in water has no strong, clear peak between 0.5 and 5 eV, but rises to 79 μm² per μm³ by 5 eV. The sphere's plasmon needs ε₁ near −3.5 and a small ε₂.", "From 2.10 eV to 3.45 eV, ε₁ is negative for one polarisation and positive for another, and that is the widest of several such stretches. But to count as hyperbolic it has to be larger in size than ε₂ in both, and no such range is 0.05 eV wide. Within that stretch it comes nearest at 2.43 eV, where ε is 3.0 + 11i along a, −2.3 + 17i along b and −4.7 + 17i along c."]}, "run_times": {"this_property": ["r²SCAN single point with independent-particle optics (14 atoms, 288 k-points, 144-point k-mesh for the optics, 220 bands, k·p interpolation between the k-points): 2.9 min on 4 vCPUs (AMD EPYC)."]}}